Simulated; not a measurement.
{"molecule": "YH(tBu)2", "what": "How bis(tert-butyl)hydridoyttrium ionises, takes up an electron and breaks into ions, in the gas", "formula": "C8H19Y", "ligands": {"tBu": "tert-butyl"}, "about": "Each species is calculated as one molecule in vacuum, in its lowest form found. Molecules are chosen to fill series, and some have never been made.", "note": "YH(tBu)2 has 2 further Y–C contacts at a bonding distance (2.69, 2.72 Å) and 2 further Y–H contacts at a bonding distance (2.40, 2.41 Å).", "series": ["The ions of MH(tBu)2, in the gas", "The ions of YHX2, in the gas", "Ions by the loss of H from MH(tBu)2, in the gas", "Ions by the loss of H from YHX2, in the gas", "Ions by the loss of tBu from MH(tBu)2, in the gas", "Ions by the loss of X from YHX2, in the gas"], "method": {"program": "PySCF 2.15.1, with density fitting. Our own code converges most of its orbitals, by direct minimisation, moves the atoms, and does some of its sums in a faster order.", "structures": "Relaxed in ωB97X-D3(BJ) and def2-TZVP (def2-SVP on C and H past 12 atoms), with core potentials beyond Kr, and with diffuse s and p functions for an anion. Differences of its forces gave the harmonic vibrations. Hirshfeld's charges and spins rest on spherical, spin-restricted Hartree–Fock atoms in their ground configurations, with fractional fillings.", "search": "A neutral's shapes, conformers and spins were searched with the learned potential OrbMol-v2, and then with DFT. Each ion was relaxed in its likely spins, first in def2-SVP, from the neutral's structure, from forms that the potential proposed and, with up to 8 atoms, from stretched and bent ones. It's the lowest form that any start reached, even if its bonds changed. Other isomers weren't searched for, and may lie lower.", "energies": "Differences of single points on those structures, with all electrons and scalar relativity (X2C), in x2c-TZVPPall with diffuse s, p and d functions (on H, x2c-TZVPall with a diffuse s). Each electronic state is the lowest found in ωB97X-D3(BJ), and the other methods start from it. Open shells are unrestricted, and so is a singlet where that was found to lower it. The main method is ωB97M-V, whose VV10 term is added after convergence, and B2GP-PLYP is a double hybrid. Each species has the spin that is lowest in ωB97M-V, unless all three other functionals put another lower. PBE0, and r²SCAN more so, tend to spread a hole or an extra electron too widely, which makes such ions too stable. An anion counts only if it holds its electron, in ωB97M-V and at its own structure, since the energy of one that doesn't depends on the basis.", "shared_terms": "Every method's value includes the same spin–orbit shift, from two-component X2C with Boettger's screening, in a split-valence basis, with 30% exact and 70% non-collinear Slater exchange, whose spin part is scaled where a transition metal's spin would otherwise change. In tests that scaling itself lowered a state by up to 0.14 eV (2% of an ionisation energy), and which states had it isn't recorded. The shift can also miss much of a degenerate level's lowering, which matters most in small radicals of heavy metals. Adiabatic values and thresholds are for 0 K, with the same unscaled zero-point energies. Vertical ones have none. An affinity is positive where the anion lies below the neutral.", "neutrals_whose_search_was_refined_in_PBE0-D3(BJ)_in_dft": ["YH(tBu)2", "Y(tBu)2", "tBu"]}, "checks_against_measurements": ["On 24 measured vertical ionisation energies of transition metals' compounds (d⁰ and d¹⁰ halides and oxides, metallocenes and two carbonyls), ωB97M-V is off by a mean of 0.22 eV (2.3%), which passes the limit of 5% that was set beforehand, as do its trends. It had no case like this one, so this counts as unchecked.", "On 23 measured adiabatic ionisation energies of transition metals' compounds (small oxides, carbonyls, Cp compounds and three monofluorides), ωB97M-V is off by a mean of 0.22 eV (2.9%), which passes the limit of 5% that was set beforehand, as do its trends. It had no case like this one, so this counts as unchecked.", "On 36 measured adiabatic electron affinities of transition metals' compounds (mostly oxides and carbonyls, with only two halides), ωB97M-V is off by a mean of 0.20 eV (9.8%), which passes the limit of 12% that was set beforehand, as do its trends. It had no case like this one, so this counts as unchecked.", "On 14 measured vertical detachment energies (two thirds of them of metal halides' closed-shell anions), ωB97M-V is off by a mean of 0.13 eV (2.7%), but that is too few to judge. It gave no value for 1 more. Its mean signed error is -2.0%, and its largest is 0.22 eV. Its differences between related molecules are 17% off, and 5 of the 5 that are clearly not zero have the right sign. The other methods' mean errors are PBE0-D3(BJ) 11.1% on 14, r²SCAN-D4 15.0% on 14, B2GP-PLYP-D3(BJ) 5.4% on 14, CCSD(T) 1.2% on 14.", "On 16 measured thresholds of dissociative ionisation (of halomethanes, three hydrides and three carbonyls), ωB97M-V is off by a mean of 0.25 eV (2.1%), which passes the limit of 3% that was set beforehand, as do its trends. It had no case like this one, so this counts as unchecked.", "Vertical affinities and the other thresholds have no check of their own."], "check_of_the_search": "120 of these molecules, of up to 25 atoms, were drawn at random and calculated again from other starts, with twice the search. Of 63 main-group ones, 59 kept their ionisation energies and adiabatic affinity within 0.05 eV (about 0.5% of an ionisation energy), and in 1 a value changed by over 0.2 eV or only one search found the ion. Of 57 with a transition metal, 54 kept their ionisation energies and adiabatic affinity within 0.05 eV (about 0.5% of an ionisation energy), and in none a value changed by over 0.2 eV or only one search found the ion.", "check_in_a_second_code": "Psi4 1.11 repeated ωB97M-V's single points for 56 small molecules drawn at random, from its own first guess and with no search for the electronic state. Of 99 adiabatic ionisation energies and affinities, 88 agree within 0.02 eV (about 0.2% of an ionisation energy, or 1% of an affinity), and 9 differ by over 0.1 eV. In 8 of those Psi4's total energies are the higher, as they would be if it stopped in a higher state. The median difference is 0.3 meV. ", "ionisation": {"vertical_ionisation_energy": {"eV": {"ωB97M-V": 7.33, "PBE0-D3(BJ)": 7.01, "r²SCAN-D4": 6.81, "B2GP-PLYP-D3(BJ)": 7.25}, "agreement": "They agree on its sign, and span 0.52 eV (7% of ωB97M-V's).", "of_which_eV": {"spin–orbit": 0.0}}, "adiabatic_ionisation_energy": {"eV": {"ωB97M-V": 6.51, "PBE0-D3(BJ)": 6.33, "r²SCAN-D4": 6.24, "B2GP-PLYP-D3(BJ)": 6.46}, "agreement": "They agree on its sign, and span 0.27 eV (4% of ωB97M-V's).", "of_which_eV": {"zero-point": 0.02, "spin–orbit": 0.0}}, "the_ion's_relaxation_from_the_neutral's_structure_in_ωB97M-V_eV": -0.84, "the_orbital_that_is_emptied_in_ωB97M-V": {"percent_on": {"C 2p": 60, "H 1s": 18, "Y 4d": 12, "beyond the free atoms' filled and partly filled shells": 4}, "rms_radius_Å": 1.8, "without_that_electron_it_is_a": "doublet"}}, "attachment": {"adiabatic_electron_affinity": {"eV": {"ωB97M-V": 0.5, "PBE0-D3(BJ)": 0.67, "r²SCAN-D4": 0.72, "B2GP-PLYP-D3(BJ)": 0.64}, "agreement": "They agree on its sign, and span 0.22 eV (44% of ωB97M-V's).", "of_which_eV": {"zero-point": 0.05, "spin–orbit": 0.0}}, "anion's_vertical_detachment_energy": {"eV": {"ωB97M-V": 0.69, "PBE0-D3(BJ)": 0.84, "r²SCAN-D4": 0.86, "B2GP-PLYP-D3(BJ)": 0.8}, "agreement": "They agree on its sign, and span 0.17 eV (25% of ωB97M-V's).", "of_which_eV": {"spin–orbit": 0.0}}, "the_extra_electron's_orbital_in_the_relaxed_anion_in_ωB97M-V": {"percent_on": {"Y 5s": 34, "Y 4d": 28, "H 1s": 4, "beyond the free atoms' filled and partly filled shells": 28}, "rms_radius_Å": 2.6, "without_that_electron_it_is_a": "singlet"}, "notes": ["At the neutral's structure, YH(tBu)2⁻ isn't bound in these calculations, so no vertical affinity is given.", "With its dipole of 2.6 D in ωB97M-V, the neutral may hold an electron very weakly at its own structure, farther out than these bases reach."]}, "breaking": {"a_threshold_is": "The least energy that an electron has to bring, for two parts at rest in their lowest forms. An ion can appear later than that, since no barrier or rate of breaking is calculated, and attachment happens only at the molecule's resonances, which aren't calculated either. A negative threshold means that the step gives out energy. To break a bond into neutrals or an ion pair, an electron usually has to excite the molecule first, which can take several eV more than the energy given. Only the breaks that are listed were calculated, and another, such as one within a ligand or the loss of H2 or HX, may need less.", "breaks": [{"parts": [{"species": "Y(tBu)2", "name": "bis(tert-butyl)yttrium", "spins": {"Y(tBu)2": "doublet", "Y(tBu)2⁺": "singlet", "Y(tBu)2⁻": "singlet"}, "in_ωB97M-V_eV": {"adiabatic ionisation energy": 4.83, "adiabatic electron affinity, to Y(tBu)2⁻ (rearranged)": 0.85}, "notes": ["Y(tBu)2 has 2 further Y–C contacts at a bonding distance (2.78 Å) and 4 further Y–H contacts at a bonding distance (2.49, 2.54 Å).", "Y(tBu)2⁻ has 2 stretched or broken Y–H bonds (3.14, 3.15 Å).", "In the search's def2-SVP, the lowest form with the neutral's bonds is a triplet 0.5 eV higher, which may not be a minimum."]}, {"species": "H", "name": "hydrogen atom", "spins": {"H": "doublet", "H⁺": "singlet", "H⁻": "singlet"}, "in_ωB97M-V_eV": {"adiabatic ionisation energy": 13.45, "adiabatic electron affinity": 0.76}}], "thresholds": [{"bond dissociation energy at 0 K": "YH(tBu)2 → Y(tBu)2 + H", "eV": {"ωB97M-V": 3.18, "PBE0-D3(BJ)": 2.92, "r²SCAN-D4": 2.93, "B2GP-PLYP-D3(BJ)": 3.0}, "agreement": "They agree on its sign, and span 0.26 eV (8% of ωB97M-V's).", "of_which_eV": {"zero-point": -0.13, "spin–orbit": 0.0}}, {"dissociative ionisation": "e⁻ + YH(tBu)2 → Y(tBu)2⁺ + H + 2 e⁻", "eV": {"ωB97M-V": 8.01, "PBE0-D3(BJ)": 7.76, "r²SCAN-D4": 7.8, "B2GP-PLYP-D3(BJ)": 7.85}, "agreement": "They agree on its sign, and span 0.25 eV (3% of ωB97M-V's).", "of_which_eV": {"zero-point": -0.13, "spin–orbit": 0.0}, "dissociation_energy_of_YH(tBu)2⁺_into_these_in_ωB97M-V_eV": 1.5}, {"dissociative ionisation": "e⁻ + YH(tBu)2 → Y(tBu)2 + H⁺ + 2 e⁻", "eV": {"ωB97M-V": 16.63, "PBE0-D3(BJ)": 16.56, "r²SCAN-D4": 16.54, "B2GP-PLYP-D3(BJ)": 16.58}, "agreement": "They agree on its sign, and span 0.09 eV (1% of ωB97M-V's).", "of_which_eV": {"zero-point": -0.13, "spin–orbit": 0.0}, "dissociation_energy_of_YH(tBu)2⁺_into_these_in_ωB97M-V_eV": 10.12}, {"dissociative attachment": "e⁻ + YH(tBu)2 → Y(tBu)2⁻ (rearranged) + H", "eV": {"ωB97M-V": 2.33, "PBE0-D3(BJ)": 2.2, "r²SCAN-D4": 2.31, "B2GP-PLYP-D3(BJ)": 2.16}, "agreement": "They agree on its sign, and span 0.17 eV (7% of ωB97M-V's).", "of_which_eV": {"zero-point": -0.18, "spin–orbit": 0.0}, "dissociation_energy_of_YH(tBu)2⁻_into_these_in_ωB97M-V_eV": 2.82}, {"dissociative attachment": "e⁻ + YH(tBu)2 → Y(tBu)2 + H⁻", "eV": {"ωB97M-V": 2.42, "PBE0-D3(BJ)": 2.33, "r²SCAN-D4": 2.26, "B2GP-PLYP-D3(BJ)": 2.49}, "agreement": "They agree on its sign, and span 0.23 eV (10% of ωB97M-V's).", "of_which_eV": {"zero-point": -0.13, "spin–orbit": 0.0}, "dissociation_energy_of_YH(tBu)2⁻_into_these_in_ωB97M-V_eV": 2.91}, {"ion pair": "e⁻ + YH(tBu)2 → Y(tBu)2⁺ + H⁻ + e⁻", "eV": {"ωB97M-V": 7.24, "PBE0-D3(BJ)": 7.17, "r²SCAN-D4": 7.12, "B2GP-PLYP-D3(BJ)": 7.34}, "agreement": "They agree on its sign, and span 0.22 eV (3% of ωB97M-V's).", "of_which_eV": {"zero-point": -0.13, "spin–orbit": 0.0}}]}, {"parts": [{"species": "YH(tBu)", "name": "(tert-butyl)hydridoyttrium", "spins": {"YH(tBu)": "doublet", "YH(tBu)⁺": "singlet", "YH(tBu)⁻": "singlet"}, "in_ωB97M-V_eV": {"adiabatic ionisation energy": 5.35, "adiabatic electron affinity, to YH(tBu)⁻ (rearranged)": 0.79}, "notes": ["YH(tBu) has 1 further Y–C contact at a bonding distance (2.79 Å) and 2 further Y–H contacts at a bonding distance (2.50, 2.51 Å).", "YH(tBu)⁻ has 2 stretched or broken Y–H bonds (3.43, 3.47 Å).", "In the search's def2-SVP, the lowest form with the neutral's bonds is a triplet 0.5 eV higher, which may not be a minimum."]}, {"species": "tBu", "name": "tert-butyl radical", "spins": {"tBu": "doublet", "tBu⁺": "singlet", "tBu⁻": "singlet"}, "in_ωB97M-V_eV": {"adiabatic ionisation energy": 6.61, "adiabatic electron affinity": -0.14}}], "thresholds": [{"bond dissociation energy at 0 K": "YH(tBu)2 → YH(tBu) + tBu", "eV": {"ωB97M-V": 2.54, "PBE0-D3(BJ)": 2.33, "r²SCAN-D4": 2.24, "B2GP-PLYP-D3(BJ)": 2.51}, "agreement": "They agree on its sign, and span 0.30 eV (12% of ωB97M-V's).", "of_which_eV": {"zero-point": -0.08, "spin–orbit": 0.0}}, {"dissociative ionisation": "e⁻ + YH(tBu)2 → YH(tBu)⁺ + tBu + 2 e⁻", "eV": {"ωB97M-V": 7.89, "PBE0-D3(BJ)": 7.73, "r²SCAN-D4": 7.65, "B2GP-PLYP-D3(BJ)": 7.91}, "agreement": "They agree on its sign, and span 0.26 eV (3% of ωB97M-V's).", "of_which_eV": {"zero-point": -0.07, "spin–orbit": 0.0}, "dissociation_energy_of_YH(tBu)2⁺_into_these_in_ωB97M-V_eV": 1.38}, {"dissociative ionisation": "e⁻ + YH(tBu)2 → YH(tBu) + tBu⁺ + 2 e⁻", "eV": {"ωB97M-V": 9.16, "PBE0-D3(BJ)": 9.08, "r²SCAN-D4": 9.02, "B2GP-PLYP-D3(BJ)": 9.23}, "agreement": "They agree on its sign, and span 0.21 eV (2% of ωB97M-V's).", "of_which_eV": {"zero-point": -0.08, "spin–orbit": 0.0}, "dissociation_energy_of_YH(tBu)2⁺_into_these_in_ωB97M-V_eV": 2.65}, {"dissociative attachment": "e⁻ + YH(tBu)2 → YH(tBu)⁻ (rearranged) + tBu", "eV": {"ωB97M-V": 1.76, "PBE0-D3(BJ)": 1.66, "r²SCAN-D4": 1.64, "B2GP-PLYP-D3(BJ)": 1.71}, "agreement": "They agree on its sign, and span 0.12 eV (7% of ωB97M-V's).", "of_which_eV": {"zero-point": -0.12, "spin–orbit": 0.0}, "dissociation_energy_of_YH(tBu)2⁻_into_these_in_ωB97M-V_eV": 2.25}, {"dissociative attachment": "e⁻ + YH(tBu)2 → YH(tBu) + tBu⁻", "eV": {"ωB97M-V": 2.68, "PBE0-D3(BJ)": 2.58, "r²SCAN-D4": 2.47, "B2GP-PLYP-D3(BJ)": 2.66}, "agreement": "They agree on its sign, and span 0.21 eV (8% of ωB97M-V's).", "of_which_eV": {"zero-point": -0.15, "spin–orbit": 0.0}, "dissociation_energy_of_YH(tBu)2⁻_into_these_in_ωB97M-V_eV": 3.18}, {"ion pair": "e⁻ + YH(tBu)2 → YH(tBu)⁺ + tBu⁻ + e⁻", "eV": {"ωB97M-V": 8.03, "PBE0-D3(BJ)": 7.97, "r²SCAN-D4": 7.88, "B2GP-PLYP-D3(BJ)": 8.05}, "agreement": "They agree on its sign, and span 0.17 eV (2% of ωB97M-V's).", "of_which_eV": {"zero-point": -0.14, "spin–orbit": 0.0}}]}], "notes": ["In ωB97M-V the lowest dissociative ionisation here is e⁻ + YH(tBu)2 → YH(tBu)⁺ + tBu + 2 e⁻, at 7.89 eV. Another is lower in B2GP-PLYP-D3(BJ).", "In ωB97M-V the lowest dissociative attachment here is e⁻ + YH(tBu)2 → YH(tBu)⁻ (rearranged) + tBu, at 1.76 eV. It's the lowest in the other methods too.", "Of the thresholds given, the lowest whose ion keeps its own bonds is e⁻ + YH(tBu)2 → Y(tBu)2 + H⁻, at 2.42 eV."]}, "structures": [{"species": "YH(tBu)2", "spin": "singlet", "in_ωB97X-D3(BJ)": {"parts": [{"part": "Y", "count": 1, "Hirshfeld_charge_e": 0.61}, {"part": "H", "count": 1, "distances_Å": {"Y–H": 2.027}, "Hirshfeld_charge_e": -0.28}, {"part": "tBu", "count": 2, "distances_Å": {"Y–C": 2.309}, "Hirshfeld_charge_e": -0.17}], "angles_degrees": {"C–Y–C": [120], "C–Y–H": [118, 119]}, "zero_point_energy_eV": 6.625, "atoms_Å": "Y 0.000 0.000 0.000; H 0.168 1.526 1.324; C 1.384 -1.654 1.965; C 0.781 -2.080 0.628; C -0.678 -2.496 0.832; C 1.586 -3.163 -0.074; H 0.922 -0.726 2.378; H 2.463 -1.442 1.869; H 1.267 -2.413 2.765; H -1.363 -1.644 1.114; H -0.836 -3.199 1.673; H -1.114 -2.956 -0.072; H 1.152 -3.425 -1.054; H 2.622 -2.832 -0.257; H 1.648 -4.102 0.515; C -1.803 0.653 -1.883; C -0.319 0.493 -2.232; C 0.170 1.618 -3.130; C -0.092 -0.894 -2.830; H -2.046 1.676 -1.547; H -2.153 -0.042 -1.065; H -2.495 0.393 -2.707; H 0.023 2.606 -2.663; H 1.248 1.516 -3.341; H -0.348 1.640 -4.112; H -0.727 -1.097 -3.718; H -0.323 -1.713 -2.113; H 0.959 -1.040 -3.133"}}, {"species": "YH(tBu)2⁺", "spin": "doublet", "⟨S²⟩_in_ωB97M-V": 0.75, "starts_relaxed": {"by the learned potential": 26, "by DFT": 3}, "in_ωB97X-D3(BJ)": {"parts": [{"part": "Y", "count": 1, "Hirshfeld_charge_e": 0.72, "Hirshfeld_spin": 0.12}, {"part": "H", "count": 1, "distances_Å": {"Y–H": 1.954}, "Hirshfeld_charge_e": -0.24, "Hirshfeld_spin": 0.0}, {"part": "tBu", "count": 1, "distances_Å": {"Y–C": 2.528}, "Hirshfeld_charge_e": 0.48, "Hirshfeld_spin": 0.87}, {"part": "tBu", "count": 1, "distances_Å": {"Y–C": 2.225}, "Hirshfeld_charge_e": 0.05, "Hirshfeld_spin": 0.01}], "angles_degrees": {"C–Y–C": [100], "C–Y–H": [111, 117]}, "zero_point_energy_eV": 6.643, "atoms_Å": "Y 0.000 0.000 0.000; H -1.108 1.089 1.185; C 2.315 0.712 1.462; C 2.100 -0.751 1.191; C 1.112 -1.478 2.069; C 3.142 -1.529 0.459; H 1.376 1.293 1.616; H 2.918 1.200 0.685; H 2.841 0.835 2.430; H 0.256 -0.849 2.395; H 1.597 -1.775 3.019; H 0.742 -2.418 1.618; H 2.766 -2.499 0.098; H 3.558 -0.959 -0.386; H 3.990 -1.753 1.138; C -0.296 1.959 -1.855; C 0.889 0.997 -1.779; C 2.232 1.624 -2.108; C 0.583 -0.263 -2.592; H -0.070 2.930 -1.390; H -1.219 1.593 -1.323; H -0.653 2.138 -2.884; H 2.437 2.488 -1.455; H 3.058 0.904 -1.981; H 2.283 1.989 -3.150; H 0.260 -0.062 -3.629; H -0.299 -0.855 -2.199; H 1.436 -0.960 -2.627"}}, {"species": "YH(tBu)2⁻", "spin": "doublet", "⟨S²⟩_in_ωB97M-V": 0.75, "starts_relaxed": {"by the learned potential": 26, "by DFT": 2}, "in_ωB97X-D3(BJ)": {"parts": [{"part": "Y", "count": 1, "Hirshfeld_charge_e": 0.12, "Hirshfeld_spin": 0.82}, {"part": "H", "count": 1, "distances_Å": {"Y–H": 2.065}, "Hirshfeld_charge_e": -0.3, "Hirshfeld_spin": 0.01}, {"part": "tBu", "count": 1, "distances_Å": {"Y–C": 2.364}, "Hirshfeld_charge_e": -0.42, "Hirshfeld_spin": 0.11}, {"part": "tBu", "count": 1, "distances_Å": {"Y–C": 2.363}, "Hirshfeld_charge_e": -0.4, "Hirshfeld_spin": 0.06}], "angles_degrees": {"C–Y–C": [105], "C–Y–H": [106, 108]}, "zero_point_energy_eV": 6.58, "atoms_Å": "Y 0.000 0.000 0.000; H 1.926 0.541 -0.510; C 0.669 -1.913 2.121; C 0.115 -2.243 0.736; C -1.374 -2.563 0.843; C 0.889 -3.382 0.093; H 0.209 -0.996 2.557; H 1.761 -1.739 2.094; H 0.480 -2.714 2.873; H -1.974 -1.690 1.184; H -1.595 -3.374 1.577; H -1.796 -2.875 -0.128; H 0.508 -3.618 -0.916; H 1.960 -3.133 -0.017; H 0.836 -4.327 0.687; C -2.769 -0.354 -2.165; C -1.285 -0.086 -1.982; C -0.897 1.295 -2.513; C -0.435 -1.147 -2.683; H -3.385 0.399 -1.641; H -3.059 -1.342 -1.765; H -3.079 -0.337 -3.237; H -1.529 2.092 -2.080; H 0.159 1.558 -2.284; H -0.983 1.370 -3.622; H -0.480 -1.069 -3.795; H -0.751 -2.169 -2.411; H 0.645 -1.069 -2.429"}}], "run_times": ["ωB97X-D3(BJ) relaxations of a neutral species, with its vibrations, and its single points in four functionals and with spin–orbit coupling, and its ions at that structure, its Hartree–Fock orbitals and its dipole in small fields, in PySCF, 2 runs (27 to 28 atoms): 1,143 to 1,160 s each on 16 vCPUs (AMD EPYC, Intel Xeon).", "search over the ions' shapes, conformers and spins, with the learned potential OrbMol-v2, 4 runs (13 to 28 atoms): 62 to 185 s each on 4 vCPUs (AMD EPYC).", "ωB97X-D3(BJ) relaxations of a cation, with its vibrations, and its single points in four functionals and with spin–orbit coupling, in PySCF, 2 runs (27 to 28 atoms): 1,119 to 1,215 s each on 16 vCPUs (AMD EPYC, Intel Xeon).", "ωB97X-D3(BJ) relaxations of an anion, with its vibrations, and its single points in four functionals and with spin–orbit coupling, in PySCF, 2 runs (27 to 28 atoms): 1,806 to 2,822 s each on 16 vCPUs (AMD EPYC, Intel Xeon).", "ωB97X-D3(BJ) relaxations of a neutral species, with its vibrations, and its single points in four functionals and with spin–orbit coupling, and its ions at that structure, its Hartree–Fock orbitals and its dipole in small fields, in PySCF, 2 runs (1 to 13 atoms): 6 to 315 s each on 4 vCPUs (AMD EPYC).", "ωB97X-D3(BJ) relaxations of a cation, with its vibrations, and its single points in four functionals and with spin–orbit coupling, in PySCF, 2 runs (1 to 13 atoms): 4 to 149 s each on 4 vCPUs (AMD EPYC).", "ωB97X-D3(BJ) relaxations of an anion, with its vibrations, and its single points in four functionals and with spin–orbit coupling, in PySCF, 2 runs (1 to 13 atoms): 4 to 297 s each on 4 vCPUs (AMD EPYC).", "search over shapes, conformers and spins, with the learned potential OrbMol-v2 (15 atoms): 35 s on 4 vCPUs (AMD EPYC).", "ωB97X-D3(BJ) relaxations of a neutral species, with its vibrations, and its single points in four functionals and with spin–orbit coupling, and its ions at that structure, its Hartree–Fock orbitals and its dipole in small fields, in PySCF (15 atoms): 1,177 s on 8 vCPUs (AMD EPYC).", "ωB97X-D3(BJ) relaxations of a cation, with its vibrations, and its single points in four functionals and with spin–orbit coupling, in PySCF (15 atoms): 336 s on 8 vCPUs (AMD EPYC).", "ωB97X-D3(BJ) relaxations of an anion, with its vibrations, and its single points in four functionals and with spin–orbit coupling, in PySCF (15 atoms): 839 s on 8 vCPUs (Intel Xeon)."]}